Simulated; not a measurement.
{"formula": "MnTiO3", "space_group": "Pnma", "property": "dielectric response", "method": {"name": "r²SCAN+U (U = 1.7 eV on Mn and 1.4 eV on Ti) finite displacements for the vibrations and the Born charges, by forces and Berry phases, and HSE06 perturbation theory for the electronic permittivity, at 0 K, in its magnetic order", "program": "dft", "known_error": "In our tests of this method on magnetic insulators in which HSE06 gave a value, most of them with a U, the electronic permittivity was typically 5% from the measured one (12 crystals, whose mean errors reached 10%), and the static one typically 7% (15, many measured at room temperature, whose mean errors reached 21%)."}, "notes": ["Perturbation theory here doesn't take r²SCAN with spin, so the electronic permittivity is HSE06's, on the same structure.", "The indices and the reflectance, at normal incidence, hold well below the gap and above the vibrations, and the polarisability is by Clausius and Mossotti's relation. A single permittivity is a mean over directions, and the single index and the reflectance follow from the mean electronic permittivity. The principal indices are listed lowest first, and the birefringence is their spread.", "Tensors have x along a and y in the plane of a and b, and a Born tensor is that of the atom at its site's listed position, with a row for each direction of the field. An element's sites are numbered in the structure's order.", "The listed frequencies are harmonic, at Γ and transverse, with each degenerate set given once, and a negative one is imaginary. Stability away from Γ wasn't calculated.", "The remaining notes are on the crystal's structure and ground state.", "A real form can lie above another if it is made at high pressure or temperature. DFT can also misrank two forms, as r²SCAN puts rutile above anatase, and hcp Co above bcc.", "In our tests on oxides of divalent Mn or Ni, the gap in r²SCAN with a U was mostly too narrow, by up to 1.8 eV.", "r²SCAN+U can choose the wrong magnetic order, or give one to a crystal that really has none."], "caution": "The crystal's structure or ground state is in some doubt; see the notes after the results.", "values": {"static_permittivity": null, "electronic_permittivity": 5.77, "ionic_permittivity": null, "refractive_index": 2.4, "principal_refractive_indices": [2.382, 2.393, 2.429], "birefringence": 0.047, "reflectance_below_the_gap": 0.17, "electronic_polarisability_Å3_per_formula_unit": 7.58, "static_permittivity_tensor": null, "electronic_permittivity_tensor": [[5.9, 0, 0], [0, 5.67, 0], [0, 0, 5.73]], "born_charges_e": [{"site": "Mn", "mean": 2.45, "tensor": [[2.42, 0, 0.17], [0, 2.44, 0], [0.1, 0, 2.49]]}, {"site": "Ti", "mean": 6.62, "tensor": [[6.91, -0.17, -0.49], [-0.43, 6.43, -0.6], [0.7, 0.99, 6.53]]}, {"site": "O1", "mean": -2.95, "tensor": [[-1.87, 0, -0.23], [0, -4.84, 0], [0.04, 0, -2.14]]}, {"site": "O2", "mean": -3.06, "tensor": [[-3.73, 0.1, 1.61], [0.12, -2.01, -0.01], [1.46, 0, -3.43]]}], "infrared_active_frequencies_cm-1": [-72, 85, 109, 110, 143, 153, 153, 194, 205, 244, 248, 313, 321, 327, 365, 399, 418, 445, 448, 463, 482, 495, 507, 536, 567], "permittivity_that_each_adds": null, "other_optical_frequencies_cm-1": [107, 115, 136, 137, 144, 160, 161, 166, 189, 198, 224, 250, 252, 288, 305, 309, 359, 376, 412, 419, 424, 468, 468, 474, 496, 503, 510, 515, 525, 690, 755, 775], "highest_polar_longitudinal_frequency_cm-1": 779}, "measured": ["Measured on MnTiO3 (ilmenite, R-3): highest zone-centre phonon 684 cm⁻¹ (ceramic, 300 K, Raman spectroscopy).", "Measured on MnTiO3 (pyrophanite): refractive index 2.48 (at 589 nm, single listed index).", "Measured on MnTiO3 (pyrophanite): refractive index 2.48 (at 589 nm, anisotropic crystal).", "Measured on MnTiO3 (pyrophanite, R-3): size of the birefringence 0.27 (at 589 nm)."], "structure": {"cell": {"a": 5.35, "b": 7.494, "c": 5.158}, "sites": [["Mn", "4c", 0.0527, 0.25, 0.4874], ["Ti", "4a", 0, 0, 0], ["O", "4c", 0.4545, 0.25, 0.6146], ["O", "8d", 0.1946, 0.5602, 0.6904]], "relaxed_in": "r²SCAN+U (U = 1.7 eV on Mn and 1.4 eV on Ti)", "starting_structure": "a calculated one from the Materials Project"}, "ground_state": {"method": "r²SCAN+U", "program": "dft", "energy_above_hull_meV_per_atom": 51, "magnetic_order": "antiferromagnetic"}, "notes_on_the_results": {"notes": ["The static permittivity is too unsure to count as a result. A vibration at Γ is imaginary, at 72i cm⁻¹, so in r²SCAN+U the crystal would distort, unless zero-point motion or heat holds it. The ions' response holds only at a minimum. Moving the atoms along the vibration at 72i cm⁻¹ would lower the space group to Pna2_1. From the electrons and the real vibrations alone, the static permittivity would be 230 along a, 52.8 along b and 139 along c, with a mean of 140. That leaves out a polar vibration that came out imaginary or at zero, so a real crystal's value may be far higher for a field along that vibration's dipole.", "The lowest optical vibration's kinetic energy is 77% O and 16% Mn, and the highest one's 100% O.", "By site, the lowest vibration's kinetic energy is 66% O2, 16% Mn and 11% O1.", "The structure's symmetry forbids piezoelectricity.", "For comparison, the crystal was relaxed again and calculated wholly in PBEsol, with a U of 3.9 eV on Mn. Its volume there is 0.7% smaller. Its gap on the k-mesh is then 1.88 eV. That gives a mean electronic permittivity of 7.22 and no firm static one, with the lowest vibration at 89i cm⁻¹. That relaxation, and any run in PBEsol with phonons or Berry phases, count in this record's times, but not in its values.", "The remaining notes are on the crystal's structure and ground state.", "The crystal lies 51 meV per atom above another structure of this formula, a measured one (COD 9007384) in space group R-3."]}, "run_times": {"this_property": ["r²SCAN+U finite-difference Γ-point phonons with their ground state (20 atoms, 72 k-points, spin-polarised): 6.2 min on 16 vCPUs (AMD EPYC).", "r²SCAN+U single point with Berry-phase polarisation, 18 runs (20 atoms, 144 k-points, spin-polarised): 17 to 46 s each on 16 vCPUs, summing to 9.4 min.", "HSE06 single point (20 atoms, 24 k-points, spin-polarised): 27 s on 16 vCPUs (AMD EPYC).", "HSE06 DFPT permittivity and Born charges with their ground state (20 atoms, 24 k-points, further k-points of its own for the field's response, spin-polarised): 6.0 min on 32 vCPUs (AMD EPYC).", "PBEsol+U single point (20 atoms, 54 k-points, spin-polarised): 14 s on 4 vCPUs (AMD EPYC).", "PBEsol+U single point (20 atoms, 200 k-points, spin-polarised): 14 s on 16 vCPUs (AMD EPYC).", "PBEsol+U relaxation (20 atoms, 54 k-points, spin-polarised, 5 steps): 9 s on 16 vCPUs (AMD EPYC).", "PBEsol+U single point with band energies, 2 runs (20 atoms, 200 k-points, spin-polarised): 18 s (bands at 67 k-points) and 22 s (bands at 101 k-points) on 16 vCPUs (AMD EPYC).", "PBEsol+U DFPT Γ-point phonons, permittivity and Born charges with their ground state (20 atoms, 72 k-points, further k-points of its own for the field's response, spin-polarised): 2.7 min on 16 vCPUs (AMD EPYC).", "Together these used 8.5 vCPU-hours."]}}